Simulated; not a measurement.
{"material": "amorphous SiO₂/largely crystalline HfO₂ with an oxide layer of 50% Dy and 50% P", "family": "dipole layers between amorphous silica and largely crystalline hafnia", "design": {"dopant": "Dy", "codopant": "P", "share": 50}, "added_cations_1e14_per_cm2": {"Dy": 3.63, "P": 3.63}, "method": "Learned potentials made this structure. NEP89 quenched the two films, and PET-MAD relaxed them, and then, with every mass set to 25 u, melted the middle of the stack at 5000 K, held it at 3200 K for 4.5 ps, cooled it to 1400 K in 9 ps and then to 100 K, and relaxed it. r²SCAN in our DFT code at 500 eV (PAW, Γ point, dipole correction) then relaxed it for up to 12 steps, towards 0.12 eV/Å. Atoms tagged 0 stayed where the potentials put them, and those tagged 2 moved as one body. The undoped stacks' and crystalline oxides' values were calculated beforehand in our DFT code, with the same PAW files. A threshold shift is the vacuum step of a blank, which is the same stack with a layer of HfO₂, less this stack's. The learned potential is poor for open 4f shells, so it melted Y in place of Dy, and only the DFT relaxation tells the two apart. There Dy is trivalent, with its 4f electrons held in the core, so their levels are left out of the gap. In trials with P alone, no chain of bonds joined the silica to the hafnia in 3 of 16 cells. The shift of such a cell is that of two separate faces with the oxide between them, and not of a bonded gate stack.", "check_against_measurements": "This method missed its check: for six elements, differences between mean shifts were 0.32 V off, where 0.25 was allowed and predicting no change gives 0.44. That supports a large change's direction, and not its size. The other quantities are unchecked. Measured with Dy alone, in other stacks: about −0.25 V from a 1 nm cap, of which an unknown share reached the interface (Van Elshocht et al., Journal of Vacuum Science and Technology B 27, 209, 2009). No measured shift was compared for P.", "limits": "There is no silicon channel, gate metal or fixed charge, and the layer was put at the interface by hand. The potentials have no explicit long-range electrostatics. PET-MAD's energies favour large dipoles more than r²SCAN's do, so it probably exaggerates differences between layers. The slab's free faces can set its gap. The melt's height is fixed by an assumed volume for each oxide, which the added thickness mostly repeats.", "note": "This is one small glass. Its step scatters from glass to glass by 0.6 to 1.2 V, depending on the layer, so only the mean of many is a prediction. A state's shares are as our DFT code divides it among the atoms, and another division would give other shares.", "caution": "Some of these results are doubtful; see the notes after them.", "zero_of_the_shifts": "The blank only adds HfO₂ to HfO₂, which should shift nothing, yet its vacuum step lies 0.26 ± 0.05 V from that of the stack with no layer, for an unknown cause. So the zero of these shifts is unsure by about that much, and those from the blank were mostly more negative than the measured ones. This layer's mean shift is negative from the blank and positive from the stack with no layer, so the calculation doesn't show which way it moves a threshold.", "threshold_shift_of_all_cells_V": {"mean": -0.204, "standard_error": 0.08, "cells": 128, "mean_from_the_stack_with_no_layer": 0.061}, "r2SCAN": {"vacuum_step_hafnia_less_silica_eV": -1.634, "slab_gap_eV": 4.076, "highest_filled_state_shares": {"Si": 0.01, "O": 0.93, "Hf": 0.02, "Dy": 0.0, "P": 0.04}, "lowest_empty_state_shares": {"Si": 0.0, "O": 0.39, "Hf": 0.61, "Dy": 0.0, "P": 0.0}, "threshold_shift_V": 0.029, "largest_force_left_eV_per_angstrom": 0.079, "dopants": {"Dy": {"effective_coordination_number": 4.85, "oxygen_bond_angstrom": 2.229, "share_of_its_oxygens_on_Si": 0.43, "share_of_its_oxygens_on_Hf": 0.48}, "P": {"effective_coordination_number": 3.9, "oxygen_bond_angstrom": 1.537, "share_of_its_oxygens_on_Si": 0.19, "share_of_its_oxygens_on_Hf": 0.56}}, "Si_O_Si_bridges": 43, "oxygens_on_one_Si": 10, "O_O_bonds": 0}, "structure_from_the_learned_potentials": {"cell_angstrom": [10.5, 10.5, 30.0], "elements": "Si Si O O Si O O Si O Si Si Si O O O O Si Si O O O O Si O O O O O Si O Si O O O O O Si O Si O Si O O O O O O O O O Si O Si Si Si Si O Si O O O O O Si Si O O O O O O Si O Hf O Hf O O O O O O O O O Hf O Hf Hf O O O O O O Hf Hf O Hf Hf O O O O O O Hf Hf O Hf Hf Hf O O Hf O Hf O O Hf O Hf O O Hf Hf O Hf O O O O O O Hf O O O O Hf O Hf O O O Dy O O O O O O O O P O Dy O O O P P Dy O Dy P O O", "tags": "011000010001101000101101010110100101011010111000000101110001111011010101222121111121211212211212111121122221112122212222222212112221112211221111111111111111111111111111", "positions_angstrom": [[4.136, 7.156, 6.417], [6.687, 0.133, 12.856], [7.192, 5.994, 11.105], [8.192, 3.64, 8.736], [0.783, 10.255, 6.069], [3.46, 0.611, 9.101], [5.888, 6.121, 8.636], [3.848, 6.487, 11.726], [10.328, 5.417, 8.014], [1.398, 2.364, 6.563], [1.23, 7.497, 5.988], [9.403, 0.838, 13.567], [6.496, 0.17, 14.535], [1.045, 3.868, 6.139], [2.859, 2.806, 10.498], [9.166, 0.664, 8.934], [3.33, 0.616, 7.494], [4.938, 7.411, 9.033], [9.583, 9.684, 13.725], [4.761, 0.127, 6.955], [3.21, 2.263, 13.4], [0.496, 8.772, 11.723], [5.347, 4.935, 7.614], [3.056, 0.197, 11.812], [4.253, 4.158, 8.523], [4.834, 6.24, 12.917], [7.31, 9.97, 7.17], [1.208, 6.738, 10.065], [8.726, 6.536, 10.812], [4.71, 5.647, 6.298], [8.931, 3.721, 10.176], [0.608, 2.029, 7.944], [0.932, 1.259, 5.434], [1.033, 0.61, 10.186], [3.703, 7.352, 7.976], [3.204, 5.188, 10.983], [5.804, 9.42, 7.239], [5.379, 3.942, 10.897], [10.056, 8.367, 12.944], [8.168, 1.87, 6.789], [0.019, 1.461, 9.326], [9.794, 10.191, 6.666], [0.122, 1.66, 12.983], [5.445, 1.065, 12.374], [2.577, 7.374, 12.191], [0.265, 6.257, 5.545], [1.03, 7.616, 7.618], [5.348, 8.243, 6.17], [2.071, 10.156, 7.088], [5.714, 8.797, 8.742], [7.937, 3.423, 7.162], [10.202, 2.738, 10.284], [8.584, 0.428, 7.413], [2.554, 0.076, 10.301], [3.914, 3.94, 10.15], [1.694, 7.973, 10.997], [6.418, 3.913, 6.985], [10.377, 4.962, 6.452], [2.784, 7.264, 5.56], [4.597, 7.353, 10.575], [2.433, 8.986, 10.013], [9.561, 5.136, 10.697], [7.82, 3.376, 11.272], [0.256, 6.779, 8.783], [3.927, 0.92, 12.977], [8.068, 0.944, 12.618], [2.973, 2.084, 6.864], [9.296, 7.315, 9.482], [0.846, 8.879, 5.218], [6.667, 9.109, 12.419], [8.918, 4.305, 6.207], [6.674, 4.462, 11.674], [3.519, 0.269, 24.718], [10.139, 7.267, 23.254], [6.005, 2.017, 22.954], [8.731, 5.581, 20.55], [6.003, 5.516, 22.962], [9.784, 7.298, 21.084], [7.336, 2.175, 17.944], [9.541, 3.599, 16.558], [7.611, 5.946, 18.76], [4.924, 8.897, 19.142], [0.754, 9.015, 22.962], [1.713, 1.76, 19.896], [0.752, 5.518, 22.968], [9.186, 5.546, 17.108], [9.948, 5.123, 18.912], [2.226, 2.018, 24.346], [9.249, 1.677, 17.062], [8.768, 3.766, 24.723], [8.728, 2.022, 22.759], [8.925, 1.548, 14.988], [9.931, 0.144, 21.064], [3.481, 2.024, 22.762], [2.214, 3.761, 21.288], [10.139, 3.767, 23.251], [3.507, 2.19, 20.688], [5.585, 8.371, 14.979], [0.982, 3.871, 19.715], [8.469, 2.061, 20.595], [6.004, 9.016, 22.959], [7.264, 7.318, 20.971], [4.774, 3.695, 21.145], [3.48, 9.015, 22.766], [3.517, 3.766, 24.721], [8.726, 5.516, 22.766], [2.225, 5.516, 24.351], [3.605, 9.083, 20.618], [7.303, 4.773, 16.568], [8.574, 8.981, 20.713], [2.225, 9.015, 24.349], [0.618, 0.256, 19.26], [8.768, 0.269, 24.713], [8.766, 7.267, 24.724], [7.474, 9.015, 24.347], [4.444, 7.195, 21.04], [10.142, 0.267, 23.246], [6.326, 3.766, 24.772], [3.476, 5.516, 22.764], [7.476, 2.018, 24.343], [3.516, 7.266, 24.719], [4.892, 0.267, 23.248], [6.329, 0.269, 24.772], [1.076, 3.765, 24.778], [3.521, 5.29, 20.59], [7.474, 5.515, 24.349], [5.074, 5.475, 19.121], [6.514, 4.101, 18.295], [1.079, 0.268, 24.772], [1.076, 7.269, 24.782], [6.326, 7.267, 24.775], [0.478, 5.906, 16.025], [4.413, 0.335, 21.123], [1.957, 9.377, 19.728], [4.888, 3.766, 23.247], [8.728, 9.013, 22.764], [7.468, 3.765, 20.199], [1.831, 5.709, 19.766], [0.754, 2.019, 22.959], [4.889, 7.265, 23.248], [0.304, 0.537, 17.354], [5.992, 7.2, 19.482], [9.79, 2.107, 19.118], [9.92, 3.842, 21.137], [0.258, 7.35, 14.008], [7.99, 3.656, 14.787], [5.099, 10.279, 16.548], [4.895, 3.539, 17.167], [8.898, 7.414, 12.213], [9.0, 5.67, 14.657], [7.374, 8.62, 18.667], [9.674, 9.096, 18.868], [0.701, 4.863, 13.643], [4.065, 10.294, 14.223], [3.731, 2.742, 17.781], [4.494, 1.747, 18.818], [6.609, 7.202, 13.393], [3.066, 3.666, 18.898], [8.213, 10.204, 17.083], [6.796, 4.607, 13.269], [0.062, 5.883, 14.556], [8.613, 8.884, 17.736], [1.592, 3.101, 12.333], [7.459, 0.312, 20.313], [6.13, 0.25, 18.393], [5.282, 9.853, 15.121], [8.918, 7.709, 16.858], [2.749, 2.105, 16.912]]}, "structure_after_r2SCAN": {"cell_angstrom": [10.5, 10.5, 30.0], "elements": "Si Si O O Si O O Si O Si Si Si O O O O Si Si O O O O Si O O O O O Si O Si O O O O O Si O Si O Si O O O O O O O O O Si O Si Si Si Si O Si O O O O O Si Si O O O O O O Si O Hf O Hf O O O O O O O O O Hf O Hf Hf O O O O O O Hf Hf O Hf Hf O O O O O O Hf Hf O Hf Hf Hf O O Hf O Hf O O Hf O Hf O O Hf Hf O Hf O O O O O O Hf O O O O Hf O Hf O O O Dy O O O O O O O O P O Dy O O O P P Dy O Dy P O O", "tags": "011000010001101000101101010110100101011010111000000101110001111011010101222121111121211212211212111121122221112122212222222212112221112211221111111111111111111111111111", "positions_angstrom": [[4.136, 7.156, 6.417], [6.789, -0.063, 12.706], [7.209, 5.924, 11.083], [8.192, 3.64, 8.736], [0.783, 10.255, 6.069], [3.46, 0.611, 9.101], [5.888, 6.121, 8.636], [3.888, 6.465, 11.707], [10.328, 5.417, 8.014], [1.398, 2.364, 6.563], [1.23, 7.497, 5.988], [9.483, 0.634, 13.478], [6.613, 0.002, 14.385], [1.045, 3.868, 6.139], [2.893, 2.782, 10.498], [9.166, 0.664, 8.934], [3.33, 0.616, 7.494], [4.938, 7.411, 9.033], [9.657, 9.502, 13.758], [4.761, 0.127, 6.955], [3.432, 2.177, 13.381], [0.507, 8.684, 11.705], [5.347, 4.935, 7.614], [3.054, 0.18, 11.79], [4.253, 4.158, 8.523], [4.859, 6.17, 12.897], [7.31, 9.97, 7.17], [1.231, 6.69, 10.044], [8.742, 6.476, 10.801], [4.71, 5.647, 6.298], [8.954, 3.677, 10.168], [0.608, 2.029, 7.944], [0.932, 1.259, 5.434], [1.037, 0.554, 10.155], [3.703, 7.352, 7.976], [3.268, 5.188, 10.928], [5.804, 9.42, 7.239], [5.415, 3.868, 10.876], [10.128, 8.205, 12.945], [8.168, 1.87, 6.789], [0.029, 1.439, 9.32], [9.794, 10.191, 6.666], [0.222, 1.463, 12.955], [5.549, 0.876, 12.23], [2.612, 7.341, 12.173], [0.265, 6.257, 5.545], [1.03, 7.616, 7.618], [5.348, 8.243, 6.17], [2.071, 10.156, 7.088], [5.714, 8.797, 8.742], [7.937, 3.423, 7.162], [10.223, 2.701, 10.288], [8.584, 0.428, 7.413], [2.557, 0.03, 10.279], [3.943, 3.918, 10.14], [1.723, 7.919, 10.976], [6.418, 3.913, 6.985], [10.377, 4.962, 6.452], [2.784, 7.264, 5.56], [4.633, 7.366, 10.582], [2.453, 8.943, 9.996], [9.58, 5.091, 10.676], [7.863, 3.308, 11.286], [0.256, 6.779, 8.783], [4.057, 0.805, 12.907], [8.196, 0.707, 12.46], [2.973, 2.084, 6.864], [9.307, 7.302, 9.499], [0.846, 8.879, 5.218], [6.734, 8.907, 12.305], [8.918, 4.305, 6.207], [6.701, 4.394, 11.655], [3.707, -0.082, 24.544], [10.326, 6.916, 23.08], [6.193, 1.666, 22.78], [8.924, 5.245, 20.393], [6.19, 5.165, 22.787], [9.978, 6.963, 20.904], [7.496, 1.858, 17.875], [9.68, 3.325, 16.432], [7.813, 5.637, 18.615], [5.092, 8.56, 18.967], [0.941, 8.664, 22.788], [1.878, 1.451, 19.697], [0.939, 5.167, 22.793], [9.36, 5.257, 16.984], [10.145, 4.807, 18.769], [2.414, 1.667, 24.172], [9.374, 1.398, 16.909], [8.955, 3.415, 24.549], [8.916, 1.671, 22.584], [8.943, 1.356, 14.863], [10.134, -0.2, 20.886], [3.669, 1.673, 22.588], [2.407, 3.423, 21.12], [10.326, 3.416, 23.077], [3.67, 1.838, 20.514], [5.687, 8.232, 14.936], [1.178, 3.553, 19.552], [8.642, 1.74, 20.433], [6.191, 8.665, 22.785], [7.441, 6.999, 20.82], [4.963, 3.323, 20.962], [3.667, 8.664, 22.591], [3.704, 3.416, 24.546], [8.913, 5.165, 22.592], [2.412, 5.165, 24.177], [3.78, 8.746, 20.438], [7.45, 4.499, 16.436], [8.774, 8.646, 20.542], [2.412, 8.664, 24.175], [0.793, -0.052, 19.053], [8.955, -0.082, 24.539], [8.954, 6.916, 24.55], [7.661, 8.664, 24.173], [4.633, 6.858, 20.869], [10.329, -0.084, 23.072], [6.514, 3.415, 24.598], [3.664, 5.165, 22.59], [7.663, 1.667, 24.169], [3.704, 6.915, 24.545], [5.079, -0.084, 23.074], [6.516, -0.082, 24.598], [1.264, 3.414, 24.604], [3.721, 4.944, 20.418], [7.661, 5.164, 24.175], [5.282, 5.144, 18.966], [6.69, 3.785, 18.158], [1.266, -0.083, 24.598], [1.264, 6.918, 24.608], [6.513, 6.916, 24.601], [0.659, 5.68, 15.944], [4.607, -0.015, 20.94], [2.145, 9.093, 19.552], [5.076, 3.416, 23.073], [8.915, 8.662, 22.59], [7.658, 3.464, 20.066], [2.04, 5.389, 19.604], [0.941, 1.668, 22.785], [5.076, 6.914, 23.074], [0.431, 0.256, 17.151], [6.182, 6.877, 19.323], [9.949, 1.765, 18.956], [10.109, 3.492, 20.971], [0.368, 7.165, 13.958], [8.088, 3.459, 14.638], [5.238, 10.196, 16.423], [5.1, 3.179, 17.025], [8.95, 7.27, 12.242], [9.213, 5.372, 14.547], [7.55, 8.308, 18.524], [9.853, 8.78, 18.666], [0.957, 4.728, 13.545], [4.186, 10.143, 14.115], [3.901, 2.414, 17.607], [4.607, 1.377, 18.638], [6.67, 7.046, 13.368], [3.261, 3.346, 18.731], [8.332, 9.913, 16.94], [6.837, 4.547, 13.251], [0.255, 5.682, 14.472], [8.761, 8.589, 17.564], [1.723, 2.909, 12.371], [7.647, -0.021, 20.185], [6.288, -0.074, 18.294], [5.404, 9.72, 15.013], [9.03, 7.424, 16.661], [2.901, 1.855, 16.706]]}, "notes_on_the_results": {"known_limit": "Where our DFT code holds a lanthanide's 4f shell in the core, it uses pslibrary's PAW files with an added f projector. That projector was set by agreement with VASP, so a repeat in VASP isn't wholly independent. "}, "run_times": ["melt and quench of 2 cells with the learned potential PET-MAD, 64 runs (168 atoms): 2,572 to 6,268 s each on 4 vCPUs (AMD EPYC, Intel Xeon).", "r²SCAN relaxation in our DFT code, 128 runs (168 atoms): 143 to 1,090 s each on 16 vCPUs (AMD EPYC, Intel Xeon).", "HSE06 single point in our DFT code, 4 runs (168 atoms): 658 to 1,428 s each on 16 vCPUs (AMD EPYC, Intel Xeon)."]}